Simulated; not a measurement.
{"formula": "FeTiTaO6", "space_group": "P4_2nm", "property": "Bader charges", "method": {"name": "r²SCAN+U (U = 2.5 eV on Fe and 1.4 eV on Ti), with Bader's analysis of the density", "program": "our DFT code", "known_error": "In our tests on over 100 crystals, our DFT code's and VASP's mean charges of an element differed by 0.01 e in the median, and by about 0.3 e at most, in perchlorates, where our DFT code's match a calculation with all the electrons."}, "notes": ["A Bader charge is not an oxidation state: in a salt it's usually smaller, and in an alloy it also counts how the atoms share the space.", "Our own script averages the atoms' charges, and gives any maximum of the density on a bond between two like atoms of a non-metal or metalloid to those atoms.", "The values leave out spin–orbit coupling.", "The remaining notes are on the crystal's structure and ground state.", "In our tests on oxides, the gap in r²SCAN with a U missed measured ones by 0.5 eV on average, and was about as often too wide as too narrow.", "r²SCAN+U can choose the wrong magnetic order, or give one to a crystal that really has none."], "values": {"mean_charges_e": {"Fe": 1.99, "Ti": 2.43, "Ta": 3.05, "O": -1.25}, "mean_basin_volumes_Å3": {"Fe": 7.6, "Ti": 6.8, "Ta": 8.9, "O": 12.5}}, "structure": {"cell": {"a": 4.654, "c": 9.057}, "sites": [["Fe", "2a", 0, 0, 0], ["Ti", "2a", 0, 0, 0.3319], ["Ta", "2a", 0, 0, 0.6661], ["O", "4c", 0.1928, 0.1928, 0.4977], ["O", "4c", 0.1971, 0.1971, 0.1698], ["O", "4c", 0.2004, 0.2004, 0.8282]], "relaxed_in": "r²SCAN+U (U = 2.5 eV on Fe and 1.4 eV on Ti)", "starting_structure": "a calculated one from the Materials Project"}, "ground_state": {"method": "r²SCAN+U", "program": "our DFT code", "energy_above_hull_meV_per_atom": 14, "magnetic_order": "antiferromagnetic"}, "run_times": {"this_property": ["Our DFT code, r²SCAN+U single point with Bader charges (36 atoms, 96 k-points, spin-polarised): 63 s on 16 vCPUs (AMD EPYC)."]}}